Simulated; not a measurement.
{"formula": "CsRb2Pb2Br7", "space_group": "C2/m", "property": "relaxed structure and formation energy", "method": {"name": "r²SCAN+rVV10", "program": "dft"}, "notes": ["A learned potential took the relaxation's first steps, and DFT finished it. No distortion of lower symmetry was looked for, except any that an order of spins or orbitals brings, so the crystal may be unstable against one.", "The values with spin–orbit coupling rest on a further run, with no atom moved. All the others leave it out. In our tests on four compounds of Pb, formation energies lay 0.12 eV per atom below measured enthalpies on average without the coupling, and 0.03 below with it.", "The hull is built from a list of measured and predicted phases of these elements, in the same method. Most of those were relaxed by a learned potential and then loosely by DFT, which in a few left the potential's cell as it was.", "Without spin–orbit coupling, which lowers free atoms of Tl, Pb, Bi and Po, the cohesive energy is too high.", "A label such as Br1 counts that element's sites, in the structure's order.", "The formation energy is relative to bcc Cs, bcc Rb, fcc Pb and solid Br₂.", "Our list of phases has no other structure of this formula, so none was compared.", "Without spin–orbit coupling, the gap in r²SCAN+rVV10 of a halide of Tl or Pb is typically about 10% too narrow.", "With spin–orbit coupling a gap in r²SCAN+rVV10 is usually too narrow, so it needn't be nearer the real one than the gap without."], "structure": {"cell": {"a": 8.324, "b": 8.286, "c": 14.802, "beta": 105.02}, "sites": [["Cs", "2a", 0, 0, 0], ["Rb", "4i", 0.1355, 0, 0.3551], ["Pb", "4i", 0.4057, 0, 0.7897], ["Br", "2b", 0, 0.5, 0], ["Br", "4i", 0.2737, 0, 0.5871], ["Br", "8j", 0.1689, 0.2562, 0.8019]], "relaxed_in": "r²SCAN+rVV10", "before_relaxation": {"source": "a calculated one from the Alexandria database", "space_group": "C2/m", "cell": {"a": 8.482, "b": 8.469, "c": 15.234, "beta": 105.81}, "sites": [["Cs", "2a", 0, 0, 0], ["Rb", "4i", 0.1392, 0, 0.36], ["Pb", "4i", 0.403, 0, 0.7906], ["Br", "2b", 0, 0.5, 0], ["Br", "4i", 0.2727, 0, 0.5908], ["Br", "8j", 0.1635, 0.2569, 0.7969]]}}, "values": {"formation_energy_eV_per_atom": -1.509, "energy_above_hull_meV_per_atom": 53, "cohesive_energy_eV_per_atom": 3.09, "band_gap_eV": 2.32, "gap_is_direct": true, "least_direct_gap_eV": 2.32, "density_g_per_cm3": 4.3, "volume_Å3_per_atom": 41.09, "magnetic_order": "none", "formation_energy_with_spin_orbit_eV_per_atom": -1.463, "band_gap_with_spin_orbit_eV": 1.36, "least_direct_gap_with_spin_orbit_eV": 1.36, "dimensions_of_bonding": 3, "is_polar": false, "nearest_neighbours_Å": {"Pb–Br": 2.91, "Rb–Br": 3.33, "Cs–Br": 4.01}, "neighbours": {"Cs": "12 Br at 4.01 to 4.16 Å [CsBr₁₂ cuboctahedron]", "Rb": "8 Br (6 at 3.33 to 3.75 and 2 at 4.26 Å) [1 more Br at 4.77 Å]", "Pb": "6 Br at 2.91 to 3.01 Å [PbBr₆ octahedron, angles 86 to 98°]", "Br1": "2 Pb at 3.01 Å (180° apart) and 4 Cs (2 at 4.14 and 2 at 4.16 Å)", "Br2": "1 Pb at 2.91 Å and 4 Rb (1 at 3.33, 1 at 3.72 and 2 at 4.26 Å)", "Br3": "2 Pb at 2.93 and 2.95 Å (172° apart), 2 Rb at 3.64 and 3.75 Å and 2 Cs at 4.01 and 4.15 Å"}, "lowest_mixture_of_other_formulas": [{"formula": "RbPb2Br5", "space_group": "I4/mcm", "share_of_atoms": 0.476, "formation_energy_eV_per_atom": -1.324, "structure_is_from": "the Materials Project"}, {"formula": "Cs3RbPbBr6", "space_group": "R-3c", "share_of_atoms": 0.306, "formation_energy_eV_per_atom": -1.798, "structure_is_from": "our own calculations"}, {"formula": "Rb4PbBr6", "space_group": "R-3c", "share_of_atoms": 0.218, "formation_energy_eV_per_atom": -1.75, "structure_is_from": "the Materials Project"}], "energy_above_that_mixture_meV_per_atom": 53}, "notes_on_the_results": {"notes": ["Through its 6 Br, Pb shares corners with 5 Pb (Pb–Br–Pb 172 to 180°). That count leaves out Cs and Rb.", "No moments survive from a start with parallel spins.", "The band gap is direct, at the zone-boundary point k = (0, 1, 0). The conduction bands are as low at the zone-boundary point k = (1, 0, −0.5), to within 0.01 eV. Here k is in the reciprocal axes of the conventional cell."], "on_the_method": {"known_error": "On compounds with a large volume per atom in our tests, it missed measured formation enthalpies by 0.06 eV per atom and volumes by 1.7% on average. Its competing phases and elements may have used any of our builds. Put on one zero, their energies agreed within 0.13 meV per atom in nine of ten, but about one magnetic run in fifty ended in another state."}}, "run_times": {"relaxation_and_ground_state": ["The learned potential PET-MAD, first guess at the structure, which DFT may not use (12 atoms): 11 s on 4 vCPUs (Intel Xeon).", "r²SCAN+rVV10 single point, 2 runs (12 atoms): 6 s (16 k-points) and 8 s (24 k-points, spin-polarised) on 4 vCPUs (AMD EPYC).", "r²SCAN+rVV10 relaxation, 2 runs (12 atoms): 6 s (96 k-points, 2 steps) and 12 s (24 k-points, 8 steps) on 16 vCPUs (AMD EPYC).", "r²SCAN+rVV10 single point with band energies (12 atoms, 24 k-points, bands at 49 k-points): 20 s on 16 vCPUs (Intel Xeon).", "r²SCAN+rVV10 single point with band energies (12 atoms, 24 k-points, bands at 10 k-points): 7 s on 4 vCPUs (AMD EPYC).", "r²SCAN+rVV10+SOC single point with band energies, 2 runs (12 atoms, 16 k-points): 7 s (with a search for the band edges over many further k-points) and 9 s (bands at 8 k-points) on 16 vCPUs.", "Together these used 17 vCPU-minutes."]}}